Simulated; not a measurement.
{"formula": "NaOH", "space_group": "P2_1/m", "property": "Raman spectrum", "method": {"name": "harmonic modes at Γ, from force constants by displacements in r²SCAN+rVV10, and Born charges and Raman tensors by perturbation theory in r²SCAN, with Placzek's formula for a powder's areas at 532 nm and 300 K, off resonance", "program": "The DFT code, with our own scripts for the modes, their symmetries and their areas", "known_error": "In our tests on 40 insulators, half of 110 measured Raman lines were met within 1.4%, and nine in ten within 7%; none of those crystals had an imaginary mode at Γ."}, "notes": ["Strongest means of largest area. Widths aren't calculated, and a narrow line may stand taller.", "Only a few kinds of bond are examined in naming a mode's motion, so it may also stretch others.", "Wavevectors q are in the reciprocal axes of the conventional cell.", "The remaining notes are on the crystal's structure and ground state.", "The gap in r²SCAN+rVV10 is typically 20 to 30% too narrow, by our tests."], "caution": "Some of these results are doubtful; see the notes after them.", "structure": {"cell": {"a": 3.328, "b": 3.47, "c": 5.14, "beta": 101.31}, "sites": [["Na", "2e", 0.1919, 0.25, 0.301], ["O", "2e", 0.2914, 0.25, 0.758], ["H", "2e", 0.5072, 0.25, 0.9131]], "relaxed_in": "r²SCAN+rVV10", "starting_structure": "a calculated one from the Materials Project"}, "values": {"lines_allowed_by_symmetry": 9, "strongest_line_cm-1": null, "strongest_line_percent_of_area": null, "strongest_line_efficiency_1e-9_per_cm_per_sr": null, "total_efficiency_1e-9_per_cm_per_sr": null, "lines": [{"frequency_cm-1": 142, "symmetry": "Bg", "area_percent_of_strongest": null, "kinetic_energy_and_motion": "Na 60%, O 39%"}, {"frequency_cm-1": 148, "symmetry": "Ag", "area_percent_of_strongest": null, "kinetic_energy_and_motion": "Na 55%, O 44%"}, {"frequency_cm-1": 225, "symmetry": "Ag", "area_percent_of_strongest": null, "kinetic_energy_and_motion": "Na 78%, O 21%"}, {"frequency_cm-1": 251, "symmetry": "Ag", "area_percent_of_strongest": null, "kinetic_energy_and_motion": "Na 63%, O 37%"}, {"frequency_cm-1": 265, "symmetry": "Bg", "area_percent_of_strongest": null, "kinetic_energy_and_motion": "O 60%, Na 40%; shifts OH groups"}, {"frequency_cm-1": 311, "symmetry": "Ag", "area_percent_of_strongest": null, "kinetic_energy_and_motion": "O 92%; shifts OH groups"}, {"frequency_cm-1": 637, "symmetry": "Ag", "area_percent_of_strongest": null, "kinetic_energy_and_motion": "H 100%; turns OH groups"}, {"frequency_cm-1": 867, "symmetry": "Bg", "area_percent_of_strongest": null, "kinetic_energy_and_motion": "H 99%; turns OH groups"}, {"frequency_cm-1": 3766, "symmetry": "Ag", "area_percent_of_strongest": null, "kinetic_energy_and_motion": "H 94%; stretches O–H"}], "optical_modes_by_where_symmetry_allows_them": {"Raman": "6Ag + 3Bg", "infrared": "2Au + 4Bu"}, "mean_electronic_permittivity": 2.29}, "ground_state": {"method": "r²SCAN+rVV10", "program": "dft", "energy_above_hull_meV_per_atom": 10, "magnetic_order": "none"}, "notes_on_the_results": {"notes": ["By the unsettled areas, the line of largest area, at 3766 cm⁻¹ and of symmetry Ag, has an efficiency of 86.7 × 10⁻⁹ per cm and steradian, and 72% of the area of all the lines. Together, they have 120 × 10⁻⁹ per cm and steradian.", "No strongest line or area counts as a value, since the structure is unstable as calculated.", "In the vibration at 3766 cm⁻¹, with the largest move of an atom taken as 0.1 Å, the first-order changes of length include +0.11 Å for O–H (0.96 Å long).", "An imaginary frequency means that in r²SCAN+rVV10 the crystal would distort along that vibration. Moving the atoms along the vibration at 143i cm⁻¹ would lower the space group to P2_1.", "An imaginary mode, Au at 143i cm⁻¹, isn't Raman-active, and so isn't among the lines.", "Its harmonic spectrum, by frozen waves, has a mode of 176i cm⁻¹ at q = (1/2, 0, 1/2), so the crystal may distort at 0 K, and all of this is for the undistorted structure.", "The remaining notes are on the crystal's structure and ground state.", "The crystal lies 10 meV per atom above another structure of this formula, one from the Materials Project in space group Pbcm."]}, "run_times": {"this_property": ["r²SCAN+rVV10 finite-difference Γ-point phonons with their ground state (6 atoms, 168 k-points): 15 s on 16 vCPUs (AMD EPYC).", "r²SCAN DFPT permittivity and Born charges with their ground state (6 atoms, 168 k-points, further k-points of its own for the field's response): 7 s on 16 vCPUs (AMD EPYC).", "r²SCAN DFPT Raman tensors and χ⁽²⁾ with their ground state (6 atoms, 75 k-points, 245-point k-mesh for the density and further k-points of its own for the field's response): 39 s on 16 vCPUs (Intel Xeon).", "Together these used 16 vCPU-minutes."]}}